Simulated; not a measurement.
{"formula": "NaCeTiO4", "space_group": "P4/nmm", "property": "relaxed structure and formation energy", "method": {"name": "r²SCAN+U (U = 1 eV on Ce and 1.4 eV on Ti)", "program": "dft", "known_error": "On oxides and halides of Ce and uranium in our tests, it missed measured formation enthalpies by 0.04 eV per atom on average."}, "notes": ["A learned potential took the relaxation's first steps, and DFT finished it. No distortion of lower symmetry was looked for, except any that an order of spins or orbitals brings, so the crystal may be unstable against one.", "The hull is built from a list of measured and predicted phases of these elements, in the same method. Most of those were relaxed by a learned potential and then loosely by DFT, which in a few left the potential's cell as it was.", "The energies of the metals with a U, and of O₂, F₂ and Cl₂, each have a shift that is fitted to measured formation enthalpies.", "A label such as O1 counts that element's sites, in the structure's order.", "The formation energy is relative to bcc Na, Ce's fitted energy, Ti's fitted energy and O₂'s fitted energy.", "Our list of phases has no other structure of this formula, so none was compared.", "In our tests on UO₂, CeO₂ and CeF₃, the gap in r²SCAN+U was about 1 to 3 eV too narrow (against the measured gaps in Chen and Kaltsoyannis, J. Phys. Chem. C 126, 11426, 2022; Lukens et al., Chemical Science, 2023; and Itoh et al., Journal of Luminescence, 2009).", "r²SCAN+U can choose the wrong magnetic order, or give one to a crystal that really has none."], "caution": "Some of these results are doubtful; see the notes after them.", "values": {"formation_energy_eV_per_atom": -3.254, "energy_above_hull_meV_per_atom": 15, "band_gap_eV": 0.36, "gap_is_direct": true, "least_direct_gap_eV": 0.36, "density_g_per_cm3": 4.98, "volume_Å3_per_atom": 13.1, "magnetic_order": "ferromagnetic", "kind_of_order_is_decided_in_this_method": false, "net_moment_μB_per_formula_unit": 1.0, "dimensions_of_bonding": 3, "is_polar": false, "nearest_neighbours_Å": {"Ti–O": 1.75, "Na–O": 2.28, "Ce–O": 2.34}, "neighbours": {"Na": "9 O (1 at 2.28, 4 at 2.65 and 4 at 3.02 Å)", "Ce": "9 O (1 at 2.34, 4 at 2.52 and 4 at 2.69 Å)", "Ti": "6 O (1 at 1.75, 4 at 1.93 and 1 at 2.69 Å) [TiO₅ square pyramid]", "O1": "5 Ce (1 at 2.34 and 4 at 2.69 Å) and 1 Ti at 2.69 Å", "O2": "1 Ti at 1.75 Å and 5 Na (1 at 2.28 and 4 at 2.65 Å)", "O3": "2 Ti at 1.93 Å (151° apart), 2 Ce at 2.52 Å and 2 Na at 3.02 Å"}, "shortest_distances_of_other_pairs_Å": {"Na–Ti": 3.25, "Na–Na": 3.41, "Ce–Ti": 3.42, "Ce–Ce": 3.74, "Ti–Ti": 3.74}, "lowest_mixture_of_other_formulas": [{"formula": "Ce2TiO5", "space_group": "Pnma", "share_of_atoms": 0.571, "formation_energy_eV_per_atom": -3.721, "structure_is_from": "the Materials Project"}, {"formula": "Na2TiO3", "space_group": "C2/c", "share_of_atoms": 0.429, "formation_energy_eV_per_atom": -2.666, "structure_is_from": "the Materials Project"}], "energy_above_that_mixture_meV_per_atom": 15}, "structure": {"origin_choice": 2, "cell": {"a": 3.74, "c": 13.113}, "sites": [["Na", "2c", 0.25, 0.25, 0.0819], ["Ce", "2c", 0.25, 0.25, 0.3913], ["Ti", "2c", 0.25, 0.25, 0.7747], ["O", "2c", 0.25, 0.25, 0.5697], ["O", "2c", 0.25, 0.25, 0.9079], ["O", "4f", 0.75, 0.25, 0.2625]], "relaxed_in": "r²SCAN+U (U = 1 eV on Ce and 1.4 eV on Ti)", "before_relaxation": {"source": "a calculated one, made by putting other elements into a structure from the Materials Project or the Crystallography Open Database and relaxing it with the learned potential PET-OMat", "space_group": "P4/nmm", "origin_choice": 2, "cell": {"a": 3.768, "c": 13.098}, "sites": [["Na", "2c", 0.25, 0.25, 0.0819], ["Ce", "2c", 0.25, 0.25, 0.3931], ["Ti", "2c", 0.25, 0.25, 0.7706], ["O", "2c", 0.25, 0.25, 0.5657], ["O", "2c", 0.25, 0.25, 0.9055], ["O", "4f", 0.75, 0.25, 0.268]]}}, "notes_on_the_results": {"notes": ["The lowest orders that were compared lie within 1 meV per magnetic atom of each other, so in this method the crystal would order only below about 10 K, if at all, unless other pairs of spins couple more strongly.", "Through its 9 O, Na shares faces with 4 Na, 1 Ce and 4 Ti, edges with 4 Na, and corners with 4 Na, 4 Ce and 1 Ti. Through its 9 O, Ce shares faces with 1 Na, 4 Ce and 4 Ti, edges with 4 Ce, and corners with 4 Na, 4 Ce and 1 Ti. Through its 6 O, Ti shares faces with 4 Na and 4 Ce, and corners with 1 Na, 1 Ce and 4 Ti (Ti–O–Ti 151°).", "The relaxed crystal is itself among the listed phases, one built by analogy with a form of NaPrTiO₄.", "The magnetic order is undecided, since the lowest states are too close to rank with confidence.", "The gap depends on the order: in r²SCAN+U and on the same k-points, another state, with opposed spins and no net moment, has a gap that is 0.06 eV wider.", "An order of the f orbitals strains the crystal by up to 0.3%, which is averaged out in the structure that is given.", "Occupations of the f and d shells' natural orbitals, out of 1 for each spin, with U = 1 eV on Ce and 1.4 eV on Ti: Ce, majority 0.99, 0.02 × 4, 0.01 × 2 and minority 0.02 × 4, 0.01 × 3; Ti, 0.29, 0.27, 0.21 × 2, 0.15 in both spins.", "The electrons with a U may settle in several states, and this is the lowest that a search found in this cell. The orbitals with a U have less symmetry than the starting structure, and the atoms were free to follow. The moment on Ce is the spin alone, without the orbital moment, which opposes the spin and is usually larger.", "The band gap is direct, at Z. Both edges of the gap belong to the majority spin."]}, "run_times": {"relaxation_and_ground_state": ["r²SCAN+U single point, 17 runs: from 27 s (14 atoms, 50 k-points, spin-polarised) to 2.3 min (28 atoms, 32 k-points, spin-polarised, light settings) on 4 vCPUs, summing to 17 min.", "r²SCAN+U single point, 6 runs (spin-polarised): from 23 s (28 atoms, 48 k-points, light settings) to 82 s (28 atoms, 50 k-points, light settings) on 16 vCPUs (Intel Xeon), summing to 5.1 min.", "r²SCAN+U search for the lowest filling of the orbitals, 3 runs (14 atoms, 16 k-points, spin-polarised, light settings): 20 s to 2.5 min each on 4 vCPUs (Intel Xeon), summing to 3.3 min.", "r²SCAN+U relaxation, 5 runs (14 atoms, spin-polarised): from 60 s (196 k-points, 2 steps) to 2.6 min (196 k-points, 9 steps) on 16 vCPUs (Intel Xeon), summing to 8.6 min.", "r²SCAN+U single point with band energies, 2 runs (14 atoms, 196 k-points, spin-polarised): 37 s (bands at 17 k-points) and 62 s (bands at 131 k-points) on 16 vCPUs (Intel Xeon).", "Together these used 5.5 vCPU-hours."]}}